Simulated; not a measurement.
{"formula": "Ga6Al7", "space_group": "C2/m", "property": "relaxed structure and formation energy", "method": {"name": "r²SCAN", "program": "dft", "known_error": "On alloys and other crystals with few anions or none in our tests, it missed measured formation enthalpies by 0.05 eV per atom and volumes by 1.5% on average. Its competing phases and elements may have used any of our builds. Put on one zero, their energies agreed within 0.13 meV per atom in nine of ten, but about one magnetic run in fifty ended in another state."}, "notes": ["A learned potential took the relaxation's first steps, and DFT finished it. No distortion of lower symmetry was looked for, except any that an order of spins or orbitals brings, so the crystal may be unstable against one.", "The hull is built from a list of measured and predicted phases of these elements, in the same method. Most of those were relaxed by a learned potential and then loosely by DFT, which in a few left the potential's cell as it was.", "The states at the Fermi level are averaged over about 0.1 eV.", "A label such as Ga1 counts that element's sites, in the structure's order.", "The formation energy is relative to α-Ga and fcc Al.", "Our list of phases has no other structure of this formula, so none was compared."], "structure": {"cell": {"a": 9.503, "b": 5.391, "c": 9.656, "beta": 112.63}, "sites": [["Ga", "4i", 0.1432, 0, 0.4968], ["Ga", "4i", 0.3639, 0, 0.0253], ["Ga", "4i", 0.4393, 0, 0.3469], ["Al", "2a", 0, 0, 0], ["Al", "4i", 0.108, 0, 0.7735], ["Al", "8j", 0.156, 0.2512, 0.2584]], "relaxed_in": "r²SCAN", "before_relaxation": {"source": "a calculated one from the Alexandria database", "space_group": "C2/m", "cell": {"a": 9.686, "b": 5.465, "c": 9.667, "beta": 112.06}, "sites": [["Ga", "4i", 0.1528, 0, 0.4956], ["Ga", "4i", 0.3539, 0, 0.0293], ["Ga", "4i", 0.444, 0, 0.3486], ["Al", "2a", 0, 0, 0], ["Al", "4i", 0.0986, 0, 0.7682], ["Al", "8j", 0.1624, 0.2521, 0.2518]]}}, "values": {"formation_energy_eV_per_atom": 0.143, "energy_above_hull_meV_per_atom": 143, "cohesive_energy_eV_per_atom": 3.1, "band_gap_eV": 0.0, "states_at_fermi_level_per_eV_per_atom": 0.39, "unenhanced_sommerfeld_coefficient_mJ_per_K2_per_mol_of_atoms": 0.91, "density_g_per_cm3": 4.42, "volume_Å3_per_atom": 17.56, "magnetic_order": "none", "dimensions_of_bonding": 3, "is_polar": false, "nearest_neighbours_Å": {"Al–Al": 2.68, "Ga–Al": 2.7, "Ga–Ga": 2.73}, "neighbours": {"Ga1": "6 Al at 2.71 to 2.82 Å and 7 Ga (1 at 2.75 and 6 at 3.31 to 3.36 Å)", "Ga2": "9 Al at 2.70 to 3.27 Å and 2 Ga at 2.81 and 2.91 Å", "Ga3": "6 Ga (2 at 2.73 to 2.91 and 4 at 3.31 to 3.33 Å) and 6 Al (2 at 2.84, 2 at 2.85 and 2 at 2.90 Å)", "Al1": "6 Al (4 at 2.72 and 2 at 2.75 Å) and 4 Ga at 3.04 Å", "Al2": "7 Ga (5 at 2.70 to 2.90 and 2 at 3.27 Å) and 5 Al (2 at 2.73, 1 at 2.75 and 2 at 2.76 Å) [distorted icosahedron]", "Al3": "5 Al at 2.68 to 2.76 Å and 6 Ga at 2.71 to 3.12 Å"}, "lowest_mixture_of_other_formulas": [{"formula": "Al", "share_of_atoms": 0.538}, {"formula": "Ga", "share_of_atoms": 0.462}], "energy_above_that_mixture_meV_per_atom": 143}, "notes_on_the_results": {"notes": ["No moments survive from a start with parallel spins."]}, "run_times": {"relaxation_and_ground_state": ["The learned potential PET-MAD, first guess at the structure, which DFT may not use (13 atoms): 12 s on 4 vCPUs (AMD EPYC).", "r²SCAN single point, 2 runs (13 atoms): 10 s (160 k-points, light settings) and 13 s (50 k-points, spin-polarised) on 4 vCPUs (AMD EPYC).", "r²SCAN single point, 2 runs (13 atoms): 8 s (160 k-points, spin-polarised, light settings) and 9 s (405 k-points) on 16 vCPUs (AMD EPYC).", "r²SCAN relaxation, 2 runs (13 atoms): 12 s (192 k-points, 5 steps) and 20 s (405 k-points, 8 steps) on 16 vCPUs (AMD EPYC).", "r²SCAN single point with band energies (13 atoms, 192 k-points, bands at 298 k-points): 12 s on 16 vCPUs (AMD EPYC).", "Together these used 19 vCPU-minutes."]}}